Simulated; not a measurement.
{"formula": "SrBiAuTe3", "space_group": "P2_1/m", "property": "electric field gradients and quadrupole couplings", "method": {"name": "r²SCAN+rVV10", "program": "dft", "known_error": "These runs use's own PAW data, which differ from the ground state's."}, "notes": ["Spin–orbit coupling is left out, which can move the gradients at and beside Bi, Au and Te. In our tests it moved some heavy elements' by next to nothing, and Bi's in Bi₂Se₃ by over half.", "The remaining notes are on the crystal's structure and ground state.", "The ground state's two gaps alone don't show whether spin–orbit coupling has inverted the bands.", "Without spin–orbit coupling, the gap in r²SCAN+rVV10 of a compound of Pb, Bi or Po can be far wider than the real one, as it is in PbTe and Bi₂Te₃.", "With spin–orbit coupling a gap in r²SCAN+rVV10 is usually too narrow, unless the bands are inverted, so it needn't be nearer the real one than the gap without."], "structure": {"cell": {"a": 8.918, "b": 4.442, "c": 9.868, "beta": 100.74}, "sites": [["Sr", "2e", 0.1698, 0.25, 0.2656], ["Bi", "2e", 0.6646, 0.25, 0.1517], ["Au", "2e", 0.0693, 0.25, 0.5791], ["Te", "2e", 0.0993, 0.25, 0.8761], ["Te", "2e", 0.5815, 0.25, 0.8338], ["Te", "2e", 0.7414, 0.25, 0.476]], "relaxed_in": "r²SCAN+rVV10", "starting_structure": "a calculated one from the Alexandria database"}, "values": {"sites": {"Sr": {"Vzz_1e21_V_per_m2": 1.77, "asymmetry": 0.34, "isotope": "87Sr", "quadrupole_coupling_size_MHz": 13.1, "highest_NQR_line_MHz": 2.16}, "Bi": {"Vzz_1e21_V_per_m2": -12.6, "asymmetry": 0.21, "Vzz_axis": "towards a neighbouring Te", "isotope": "209Bi", "quadrupole_coupling_size_MHz": 129, "highest_NQR_line_MHz": 21.4}, "Au": {"Vzz_1e21_V_per_m2": -4.95, "asymmetry": 0.74, "isotope": "197Au", "quadrupole_coupling_size_MHz": 65.4, "highest_NQR_line_MHz": 35.6}, "Te1": {"Vzz_1e21_V_per_m2": -8.18, "asymmetry": 0.48}, "Te2": {"Vzz_1e21_V_per_m2": 2.31, "asymmetry": 0.01}, "Te3": {"Vzz_1e21_V_per_m2": 23.4, "asymmetry": 0.08}}}, "ground_state": {"method": "r²SCAN+rVV10", "program": "dft", "energy_above_hull_meV_per_atom": 73, "magnetic_order": "none"}, "notes_on_the_results": {"notes": ["The gradients are for atoms at rest. Vzz is the tensor's principal value of largest size. A coupling is the size of eQVzz/h, for the isotope's tabulated quadrupole moment Q (Stone, IAEA, INDC(NDS)-0833, 2021, and for Bi arXiv:2503.19488). A site's number counts its element's sites in the structure's order.", "By Löwdin's projections in the DFT code, Bi's p orbital along the axis of Vzz holds 0.86 electrons, and the two across it 0.82 each on average. These counts move charge from anions to cations, so they compare only between sites with like neighbours, and to about 0.03 electron. In our tests an imbalance of under 0.2 electron followed the gradient poorly.", "The gradient at Au is less sure than the known error says. Those of linear gold(I) were 11 to 38% too small, and those of square-planar gold(III) up to 1.9 mm/s off, most of all where the measured one is near zero."]}, "run_times": {"this_property": ["r²SCAN+rVV10 single point with electric field gradients (12 atoms, 100 k-points): 28 s on 4 vCPUs (Intel Xeon).", "r²SCAN+rVV10 single point (12 atoms, 100 k-points): 17 s on 16 vCPUs (AMD EPYC).", "Together these used 6.4 vCPU-minutes."]}}